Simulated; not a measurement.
{"formula": "Zn2GeSiN4", "space_group": "P2_1", "property": "point defect", "of": {"defect": "Eu on Zn's site", "site": ["Zn", "2a", 0.0787, 0, 0.3721]}, "method": {"name": "HSE06 supercell at one k-point, with the atoms held where r²SCAN left them after a search in PBEsol, and corrected for its size", "program": "VASP 6.6.1, with our DFT code for the band gap and the permittivities, and pydefect 0.10.1 for the correction", "known_error": "Levels of a 4f shell weren't checked against measurement, but in r²SCAN Eu's lay 1.1 and 2.9 eV nearer the valence band, in two crystals, than an empirical model of spectra puts them."}, "notes": ["Each charge's spin was set by Hund's rule.", "The remaining notes are on the crystal's structure and ground state.", "The gap in r²SCAN is typically 20 to 30% too narrow, by our tests."], "caution": "Some of these results are doubtful; see the notes after them.", "structure": {"cell": {"a": 5.343, "b": 5.098, "c": 6.342, "beta": 90.25}, "sites": [["Zn", "2a", 0.0787, 0, 0.3721], ["Zn", "2a", 0.4106, 0.5009, 0.8788], ["Ge", "2a", 0.4245, 0.503, 0.3704], ["Si", "2a", 0.0742, -0.0011, 0.8786], ["N", "2a", 0.0573, 0.3423, 0.9035], ["N", "2a", 0.091, 0.4007, 0.3482], ["N", "2a", 0.3864, 0.8991, 0.8603], ["N", "2a", 0.4361, 0.8653, 0.3879]], "relaxed_in": "r²SCAN", "starting_structure": "a calculated one from the Materials Project"}, "values": {"stable_charges": null, "transition_levels": null}, "ground_state": {"method": "r²SCAN", "program": "our DFT code", "energy_above_hull_meV_per_atom": 6, "magnetic_order": "none"}, "notes_on_the_results": {"notes": ["Charges from +3 to −1 were calculated, in a supercell of 64 atoms whose images lie 9.7 Å apart. There, at one mean-value k-point, away from Γ, VASP relaxed 18 defect structures with PBEsol, and then, with r²SCAN, the best at each charge that the defect held. A relaxation stops, often at its first step in the second functional, once it is predicted to gain under 4 meV more in the first or 8 meV in the second, and that gain is counted. One that runs out of steps may have up to 50 meV left. The size correction (after Kumagai and Oba) uses a static permittivity of 9.3 to 10.1 by axis. Of two sites it is on the one that is lowest at a charge of +1, by 0.25 eV in PBEsol. Its other charges were started only there, and on another site its levels may differ.", "VASP then ran HSE06 on three of the defect's structures and on the perfect cell, with the atoms held. Those are the states that were stable in r²SCAN or might become so, with any other spin that lay lowest in PBEsol but that neither of the two could hold, and the hybrid hasn't tested any other charge. The valence-band top is the perfect cell's highest level, moved by r²SCAN's step from its k-point to the true top, and the gap of 4.2 eV is HSE06's by our DFT code.", "Its levels in HSE06 aren't settled, since not every run finished soundly.", "Counting from the valence-band top, the study from r²SCAN's energies, in the same gap, has (+1/0) at 2.39 eV.", "These further numbers aren't settled. HSE06 has only a state at a charge of +1, and so no level."]}, "run_times": {"this_property": ["Our DFT code, r²SCAN single point (16 atoms, 54 k-points): 17 s on 4 vCPUs (Intel Xeon Platinum 8259CL).", "Our DFT code, HSE06 single point with band energies (16 atoms, 36 k-points, bands at 3 k-points): 67 s on 16 vCPUs (Intel Xeon).", "Our DFT code, r²SCAN single point with band energies (16 atoms, 108 k-points, bands at 4 k-points): 25 s on 4 vCPUs (Intel Xeon 6975P-C).", "Our DFT code, r²SCAN DFPT Γ-point phonons, permittivity and Born charges with their ground state (16 atoms, 54 k-points, further k-points of its own for the field's response): 1.7 min on 4 vCPUs (Intel Xeon 6975P-C).", "pydefect, finite-size charge corrections, 21 runs: 1 to 3 s each on 4 vCPUs, summing to 47 s.", "Its runs, timed or not, include those on the perfect crystal, and the semilocal search for the defect's structures."]}}